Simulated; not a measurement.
{"fragment": "Ta(NH2)F", "formula": "TaH2NF", "face": "ε-TaN(10-11)", "about": "Part of a network of reactions for the thermal atomic layer deposition of TaN on itself. The slab was cut from the crystal at rev-vdW-DF2's lattice (a = 5.210, c = 2.913 Å), and is 9.2 Å thick, with its lowest 58% of atoms held and N outermost. In rev-vdW-DF2 it had the lowest surface energy of 12 endings with the film's own formula, of 4 low-index faces that aren't polar, each in its smallest cell. In rev-vdW-DF2's tests of this slab with Cl, CO and an adatom, a finer k-mesh than the energies' moved an energy of adsorption by up to 0.02 eV (0.7%), a wider cell (where the site was the same) by 0.006 eV (0.3%), and more held layers by 0.03 eV (1.1%), where the percentages are of those energies' mean size. Vibrations are taken on a rigid slab, so by the reduced mass the stretch of a bond to one of its N, other than H's, can be a quarter or more too low. The film is taken to be this form of the crystal, though it may grow in another, or be amorphous.", "method": "Plane-wave PAW DFT. rev-vdW-DF2 made the structures and vibrations, from starts that learned potentials proposed, and r²SCAN+rVV10, optB88-vdW and RPBE are single points on those structures. optB88-vdW is close kin to rev-vdW-DF2, so their agreement shows little, and RPBE has no dispersion, so it binds large fragments too weakly. A star marks what is adsorbed. Each fragment is alone in its cell on a clean face, where a film that grows is crowded and rough. Energies are electronic, with no zero-point energy unless they say so. The slab is Ta48N48, with its lowest 56 atoms held, in a cell of 1.12 nm² by 25 Å, with a dipole correction. Its k-mesh is 2×2 shifted for structures and 3×3 shifted for energies, which are extrapolated from a Gaussian smearing of 0.2 eV. Each energy had a search for lower electronic states. rev-vdW-DF2's also tested for a magnet, and the other methods have spin only where it found one. Free molecules and solids were relaxed in rev-vdW-DF2 too, in cells and meshes of their own, and each method has one cutoff for them and the slab. Atoms count as bonded within 1.22 times the sum of their covalent radii plus 0.1 Å, and hollows of different stacking aren't told apart. Wavenumbers are with the slab held still, so by the reduced mass the stretch of a bond to one of its atoms is too low, by up to about half where that atom is much the lighter.", "search": "The learned potential PET-MAD relaxed 112 starts, which were made by docking it at random sites. It then tried 64 changes to the lowest. Another learned potential relaxed 144 more starts. DFT relaxed 3 of the proposed structures.", "known_errors": ["Against 9 binding energies of H, O and small molecules on Ru, Rh and Ir, derived from measurements, the mean absolute error was 0.33 eV (29% of the mean size) in rev-vdW-DF2, 0.49 (43%) in r²SCAN+rVV10, 0.33 (29%) in optB88-vdW and 0.29 (25%) in RPBE. In rev-vdW-DF2, all of them were too strong. RPBE's error is mostly that of NH₃ and two alkanes, which it binds too weakly or not at all. In rev-vdW-DF2, 7 differences between them of over 0.2 eV (0.61 on average) were 25% off, and 100% had the right sign. So rev-vdW-DF2 missed our pass mark (0.2 eV and 25%, with differences under 50% off and 85% right in sign). Trends between faces are barely tested. No measured case had a halogen, a precursor or a large ligand, or was on Mo or a compound.", "In all 26 whole reactions that were checked against tabulated enthalpies (of metal halides, carbonyls and RuO₄), all four methods put the way from the gaseous precursor to the film too far uphill, by a mean 1.6 to 1.9 eV a molecule (47% to 57% of the mean size). Their spread doesn't show this error, and how it's shared among the steps is unknown.", "A random 75 early fragments were searched again, about three times as hard and from another seed. In rev-vdW-DF2 that found a state over 0.1 eV lower (3% of a mean formation energy) in 6 of them, by at most 0.8 eV. The larger ones among them had had about 50 to 65 starts on PET-MAD, where later ones have 112."], "first_starts_that_became_something_else_on_PET-MAD": {"Ta(NH2)* + F*": 1, "TaF* + NH2*": 1}, "formation_energy_eV": {"reaction": "Ta(solid) + HF(g) + NH3(g) → Ta(NH2)F* + H2(g)", "rev-vdW-DF2": -3.32, "r²SCAN+rVV10": -3.53, "optB88-vdW": -3.48, "RPBE": -2.6, "range": "0.93 eV, 29% of their mean size (0.21 eV without RPBE)", "signs": "agree"}, "in_rev-vdW-DF2": {"bonded": "Ta to 2 N and 4 Ta; N to 1 Ta", "bonds_to_the_slab_Å": {"Ta1–N(s)": [1.98, 2.13], "Ta1–Ta(s)": [2.81, 3.09, 3.15, 3.44], "N3–Ta(s)": [2.17]}, "own_bonds_Å": {"Ta1–F2": 1.9, "Ta1–N3": 2.16, "N3–H4": 1.03, "N3–H5": 1.02}, "bader_charge_e": 0.53, "bader_charges_e": {"Ta1": 1.78, "F2": -0.69, "N3": -1.3, "H4": 0.36, "H5": 0.37}, "work_function_eV": {"clean": 4.28, "with_it": 4.31}, "d_band_centre_of_the_bonded_atoms_when_clean_eV": 0.95, "largest_move_of_a_slab_atom_Å": 0.15, "wavenumbers_cm-1": "60 97 114 144 157 179 423 489 584 608 688 742 1483 3320 3417", "poses_and_their_eV_above_it_on_the_structures_mesh": [["Ta to 2 N and 4 Ta; N to 1 Ta", 0.0], ["Ta to 2 N and 4 Ta; N to 1 Ta", 0.14], ["Ta to 2 N and 4 Ta; N to 2 Ta", 0.54]], "structure_Å": "Ta1 0.00 0.00 1.08; F2 -0.61 -0.07 2.88; N3 2.05 0.40 1.60; H4 2.31 1.34 1.95; H5 2.46 -0.29 2.25; Ta(s) -1.50 0.20 -1.29; Ta(s) 0.46 2.80 -0.88; Ta(s) 0.50 -2.44 -0.85; N(s) 0.57 0.75 -0.83; Ta(s) 2.68 0.13 -0.46; N(s) -1.05 -1.39 0.14"}, "run_times": ["a search for a fragment's poses with the learned potential PET-MAD (101 atoms): 703 s on 16 vCPUs (Intel Xeon).", "relaxations with a learned potential, and not DFT (101 atoms): 25 s on one shared H100.", "rev-vdW-DF2 relaxation of a slab, 4 runs (96 to 101 atoms): 72 to 306 s each on 16 vCPUs (AMD EPYC, Intel Xeon).", "rev-vdW-DF2 single point on a slab, with a search for lower electronic states, 3 runs (96 to 101 atoms): 51 to 1,028 s each on 16 vCPUs (AMD EPYC, Intel Xeon).", "r²SCAN+rVV10 single point on a slab, with a search for lower electronic states, 2 runs (96 to 101 atoms): 514 to 612 s each on 16 vCPUs (Intel Xeon).", "optB88-vdW single point on a slab, with a search for lower electronic states, 2 runs (96 to 101 atoms): 78 to 145 s each on 16 vCPUs (AMD EPYC, Intel Xeon).", "RPBE single point on a slab, with a search for lower electronic states, 2 runs (96 to 101 atoms): 99 to 153 s each on 16 vCPUs (AMD EPYC, Intel Xeon).", "rev-vdW-DF2 force constants of an adsorbate by finite differences in the DFT code (101 atoms): 1,505 s on 16 vCPUs (Intel Xeon)."]}